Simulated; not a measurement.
{"formula": "Re2SCl12", "space_group": "P2_1/m", "property": "magnetic ordering temperature, exchange couplings and magnons", "method": {"name": "r²SCAN+rVV10 fit to collinear orders' energies, with a classical Monte Carlo", "program": "The DFT code and UppASD 6.0.2", "known_error": "On insulators in our tests, it came within a quarter of the measured ordering temperature for 8 of 17, and was mostly too high."}, "notes": ["The couplings are from the energies of collinear orders, with the relaxed crystal held. 14 runs were made, in cells of up to 60 atoms. The k-meshes have 8 to 16 points.", "The magnons are from linear spin-wave theory without anisotropy.", "The Curie–Weiss temperature is much rougher than an ordering temperature, and can have the wrong sign where couplings compete.", "A coupling's neighbours are the number of such pairs that an atom of its first site has, on average.", "With the same couplings, quantum spins S would have mean-field and Curie–Weiss temperatures (S + 1)/S times as large as these classical ones.", "An element's sites are numbered as they come in the structure.", "The values leave out spin–orbit coupling.", "The remaining notes are on the crystal's structure and ground state.", "Without a U, the gap in r²SCAN+rVV10 of a compound with moments on an open d shell can be several times too narrow.", "With spin–orbit coupling a gap in r²SCAN+rVV10 is usually too narrow, so it needn't be nearer the real one than the gap without.", "The magnetic orders were compared without spin–orbit coupling, which is strong on Re, and can change which is lowest.", "r²SCAN+rVV10 can choose the wrong magnetic order, or give one to a crystal that really has none."], "values": {"neel_temperature_K": 13, "mean_field_temperature_K": 229, "curie_weiss_temperature_K": -246, "model_keeps_the_order": true, "magnon_bandwidth_meV": 21, "fastest_magnon_speed_km_per_s": 8.8, "slowest_magnon_speed_km_per_s": 6.7, "mean_spins_with_what_they_induce_μB": {"Re1": 2.0, "Re2": 2.0}, "chief_couplings": [{"pair": "Re1–Re2", "distance_Å": 2.7, "neighbours": 1, "spins": "opposed", "J_meV": -56.8}, {"pair": "Re1–Re2", "distance_Å": 6.67, "neighbours": 2, "spins": "parallel", "J_meV": -0.8}, {"pair": "Re1–Re2", "distance_Å": 6.71, "neighbours": 2, "spins": "parallel", "J_meV": -0.27}, {"pair": "Re1–Re2", "distance_Å": 6.77, "neighbours": 1, "spins": "opposed", "J_meV": -0.6}, {"pair": "Re1–Re2", "distance_Å": 6.91, "neighbours": 1, "spins": "opposed", "J_meV": -0.44}, {"pair": "Re1–Re1", "distance_Å": 6.07, "neighbours": 2, "spins": "opposed", "J_meV": -2.2}, {"pair": "Re2–Re2", "distance_Å": 6.14, "neighbours": 2, "spins": "opposed", "J_meV": -1.5}]}, "structure": {"cell": {"a": 8.249, "b": 10.529, "c": 8.582, "beta": 92.67}, "sites": [["Re", "2e", 0.1343, 0.25, 0.3856], ["Re", "2e", 0.3621, 0.25, 0.6214], ["S", "2e", 0.6773, 0.25, 0.9362], ["Cl", "2e", 0.306, 0.25, 0.8854], ["Cl", "2e", 0.427, 0.25, 0.3521], ["Cl", "2e", 0.8626, 0.25, 0.4255], ["Cl", "2e", 0.9075, 0.25, 0.8718], ["Cl", "4f", 0.1104, 0.0937, 0.2007], ["Cl", "4f", 0.1638, 0.0845, 0.5841], ["Cl", "4f", 0.3262, 0.6002, 0.9172], ["Cl", "4f", 0.4438, 0.5935, 0.3319]], "relaxed_in": "r²SCAN+rVV10", "starting_structure": "a calculated one from the Materials Project"}, "ground_state": {"method": "r²SCAN+rVV10", "program": "dft", "energy_above_hull_meV_per_atom": 7, "magnetic_order": "antiferromagnetic"}, "notes_on_the_results": {"notes": ["They are fitted to E = −Σ J e·e over pairs of unit vectors, so a positive J favours parallel spins. There are 7 couplings, out to 6.9 Å, which take in those of longer bonds. The fit misses the energies by 0.12 meV per spin, where those energies span 62 meV per spin.", "All of one atom's couplings add up to: Re1 +60.0, Re2 +58.5 meV. In such a sum each counts as positive where it favours this order. In the model, parallel spins lie 61 meV per spin above this order, with the structure held.", "In the model this order is stable against every small turn, so no spiral, canting or other order lies lower."]}, "run_times": {"this_property": ["r²SCAN+rVV10 single point, 14 runs (spin-polarised): from 16 s to 50 s (both of those: 60 atoms, 8 k-points) on 16 vCPUs (Intel Xeon), summing to 6.8 min.", "UppASD, classical Heisenberg Monte Carlo temperature scan with the model's ground state and spin waves (4 spins and 18 couplings per cell, supercells of some thousands of spins): 21 s on 16 vCPUs (AMD EPYC).", "Together these used 1.9 vCPU-hours."]}}